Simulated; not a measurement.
{"formula": "RbCaMnCl6", "space_group": "C2", "property": "relaxed structure and formation energy", "method": {"name": "r²SCAN+U+rVV10 (U = 1.7 eV on Mn)", "program": "dft", "known_error": "On oxides and halides with a U in our tests, it missed measured formation enthalpies by 0.03 eV per atom and volumes by 2% on average. Its competing phases and elements may have used any of our builds. Put on one zero, their energies agreed within 0.13 meV per atom in nine of ten, but about one magnetic run in fifty ended in another state."}, "notes": ["A learned potential took the relaxation's first steps, and DFT finished it. No distortion of lower symmetry was looked for, except any that an order of spins or orbitals brings, so the crystal may be unstable against one.", "The hull is built from a list of measured and predicted phases of these elements, in the same method. Most of those were relaxed by a learned potential and then loosely by DFT, which in a few left the potential's cell as it was.", "The energies of the metals with a U, and of O₂, F₂ and Cl₂, each have a shift that is fitted to measured formation enthalpies.", "A label such as Cl1 counts that element's sites, in the structure's order.", "The formation energy is relative to bcc Rb, fcc Ca, Mn's fitted energy and Cl₂'s fitted energy.", "Our list of phases has no other structure of this formula, so none was compared.", "In our tests on five chlorides and bromides, the gap in r²SCAN with a U was up to 1.5 eV too narrow.", "r²SCAN+U+rVV10 can choose the wrong magnetic order, or give one to a crystal that really has none."], "caution": "Some of these results are doubtful; see the notes after them.", "values": {"formation_energy_eV_per_atom": -1.952, "energy_above_hull_meV_per_atom": 67, "band_gap_eV": 0.83, "gap_is_direct": false, "least_direct_gap_eV": 0.85, "density_g_per_cm3": 2.4, "volume_Å3_per_atom": 30.2, "magnetic_order": "ferromagnetic", "kind_of_order_is_decided_in_this_method": false, "net_moment_μB_per_formula_unit": 4.0, "dimensions_of_bonding": 3, "is_polar": true, "nearest_neighbours_Å": {"Mn–Cl": 2.31, "Ca–Cl": 2.65, "Rb–Cl": 3.23}, "neighbours": {"Rb": "6 Cl (2 at 3.23 and 4 at 3.25 Å) [RbCl₆ octahedron, angles 78 to 103°]", "Ca": "6 Cl (2 at 2.65 and 4 at 2.75 Å) [CaCl₆ octahedron, angles 72 to 109°]", "Mn": "6 Cl (2 at 2.31, 2 at 2.33 and 2 at 2.61 Å) [MnCl₆ octahedron, uneven bonds, angles 87 to 95°]", "Cl1": "1 Mn at 2.31 Å, 1 Ca at 2.75 Å and 1 Rb at 3.25 Å", "Cl2": "1 Mn at 2.33 Å, 1 Ca at 2.75 Å and 1 Rb at 3.25 Å", "Cl3": "1 Mn at 2.61 Å, 1 Ca at 2.65 Å and 1 Rb at 3.23 Å"}, "shortest_distances_of_other_pairs_Å": {"Ca–Mn": 3.86}, "lowest_mixture_of_other_formulas": [{"formula": "Rb2MnCl6", "space_group": "Fm-3m", "share_of_atoms": 0.5, "formation_energy_eV_per_atom": -1.671, "structure_is_from": "the Materials Project"}, {"formula": "CaCl2", "space_group": "Pbca", "share_of_atoms": 0.333, "formation_energy_eV_per_atom": -2.734, "structure_is_by_analogy": true}, {"formula": "MnCl2", "space_group": "R-3m", "share_of_atoms": 0.167, "formation_energy_eV_per_atom": -1.635, "structure_is_from": "the Materials Project"}], "energy_above_that_mixture_meV_per_atom": 67}, "structure": {"cell": {"a": 6.96, "b": 11.091, "c": 7.053, "beta": 92.98}, "sites": [["Rb", "2a", 0, 0, 0], ["Ca", "2b", 0, 0.6766, 0.5], ["Mn", "2b", 0, 0.3269, 0.5], ["Cl", "4c", 0.1383, 0.4759, 0.6922], ["Cl", "4c", 0.1626, 0.1825, 0.6859], ["Cl", "4c", 0.2169, 0.8161, 0.7285]], "relaxed_in": "r²SCAN+U+rVV10 (U = 1.7 eV on Mn)", "before_relaxation": {"source": "a calculated one from the Alexandria database", "space_group": "C2", "cell": {"a": 7.038, "b": 11.355, "c": 7.282, "beta": 92.12}, "sites": [["Rb", "2a", 0, 0, 0], ["Ca", "2b", 0, 0.6783, 0.5], ["Mn", "2b", 0, 0.3314, 0.5], ["Cl", "4c", 0.1292, 0.4769, 0.6876], ["Cl", "4c", 0.1566, 0.1908, 0.6803], ["Cl", "4c", 0.2086, 0.8182, 0.7206]]}}, "notes_on_the_results": {"notes": ["The lowest orders that were compared lie within 1 meV per magnetic atom of each other, so in this method the crystal would order only below about 10 K, if at all, unless other pairs of spins couple more strongly.", "Through its 6 Cl, Ca shares edges with 3 Mn. Through its 6 Cl, Mn shares edges with 3 Ca. That count leaves out Rb.", "The CaCl₂ in the mixture lies 10 meV per atom below a measured form, which is in space group Pnnm (COD 1011280).", "The magnetic order is undecided, since the lowest states are too close to rank with confidence.", "Occupations of the d shells' natural orbitals, out of 1 for each spin, with U = 1.7 eV on Mn: Mn, majority 1.00 × 3, 0.99, 0.60 and minority 0.24, 0.15, 0.06, 0.05 × 2.", "The electrons with a U may settle in several states, and this is the lowest that a search found in this cell.", "The band gap is indirect, from Γ to a point near k = (0, 0.75, 0.5). Both edges of the gap belong to the majority spin. The least direct gap within one spin lies at a point near k = (0, 0.67, 0.5). Here k is in the reciprocal axes of the conventional cell."]}, "run_times": {"relaxation_and_ground_state": ["The learned potential PET-OMat, first guess at the structure, which DFT may not use (9 atoms): 7 s on 4 vCPUs (Intel Xeon).", "r²SCAN+U+rVV10 single point, 8 runs (9 atoms, spin-polarised): from 11 s (3×3×3 k-mesh, light settings) to 31 s (4×4×4 k-mesh, light settings) on 4 vCPUs (Intel Xeon), summing to 3.0 min.", "r²SCAN+U+rVV10 single point, 9 runs (spin-polarised): from 8 s (18 atoms, 24 k-points, light settings) to 33 s (18 atoms, 96 k-points) on 16 vCPUs (Intel Xeon), summing to 2.7 min.", "r²SCAN+U+rVV10 search for the lowest filling of the orbitals, 2 runs (9 atoms, 12 k-points, spin-polarised, light settings): 15 to 17 s each on 4 vCPUs (Intel Xeon).", "r²SCAN+U+rVV10 relaxation, 2 runs (9 atoms, spin-polarised): 12 s (72 k-points, 2 steps) and 28 s (32 k-points, 7 steps) on 16 vCPUs (Intel Xeon).", "r²SCAN+U+rVV10 single point with band energies, 3 runs (9 atoms, 192 k-points, spin-polarised): from 19 s (bands at 17 k-points) to 36 s (bands at 151 k-points) on 16 vCPUs (Intel Xeon), summing to 78 s.", "Together these used 89 vCPU-minutes."]}}